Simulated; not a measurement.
{"formula": "LiAc3Cr2O9", "space_group": "C2", "property": "effective masses", "method": {"name": "r²SCAN+U without spin–orbit coupling or phonons, as the bare bands' conductivity masses, averaged over each edge's carriers at 300 K", "program": "The DFT code and BoltzTraP2 26.3.1"}, "notes": ["A carrier's mass is the harmonic mean over directions.", "The distance to the next band is the least at one k-point, among the states within 0.1 eV of the edge.", "Spin–orbit coupling on its heavy atoms can change the masses markedly.", "The moments are held in their order, which a real crystal may have lost at 300 K. Another order, even of nearly the same energy, can halve or double a heavy mass.", "Values are capped at 50 mₑ. A heavier mass is only rough, and the interpolation's noise can make it far too light.", "These masses can depend strongly on the U, and with the same U two codes differed by a quarter in one of our tests. Real carriers in such a crystal may hop as small polarons, which are left out.", "The remaining notes are on the crystal's structure and ground state.", "r²SCAN+U can choose the wrong magnetic order, or give one to a crystal that really has none.", "With a U, an order of the d orbitals can distort a crystal far more than it really does."], "caution": "Some of these results are doubtful; see the notes after them.", "values": {"electron_mass_mₑ": 19, "electron_masses_by_direction_mₑ": {"along b": 9.2, "along a": 27, "along c": "over 50"}, "electron_density_of_states_mass_mₑ": 18, "effective_density_of_conduction_states_at_300_K_per_cm3": 1.8e+21, "distance_to_the_next_conduction_band_of_its_spin_eV": 0.0, "hole_mass_mₑ": 7.2, "hole_masses_by_direction_mₑ": {"along b": 4.0, "at 14° from [10−1]": 9.0, "at 5° from [101]": 17}, "hole_density_of_states_mass_mₑ": 12, "effective_density_of_valence_states_at_300_K_per_cm3": 1e+21, "distance_to_the_next_valence_band_of_its_spin_eV": 0.01}, "structure": {"cell": {"a": 9.53, "b": 5.569, "c": 6.799, "beta": 90.92}, "sites": [["Li", "2a", 0, 0, 0], ["Cr", "4c", 0.1685, 0.5007, 0.6728], ["Ac", "2b", 0, 0.9976, 0.5], ["Ac", "4c", 0.1656, 0.5054, 0.1595], ["O", "2b", 0, 0.4964, 0.5], ["O", "4c", 0.0869, 0.27, 0.8243], ["O", "4c", 0.0885, 0.748, 0.826], ["O", "4c", 0.172, 0.012, 0.1794], ["O", "4c", 0.2453, 0.7381, 0.4917]], "relaxed_in": "r²SCAN+U (U = 1 eV on Cr)", "starting_structure": "a calculated one from the Alexandria database"}, "ground_state": {"method": "r²SCAN+U", "program": "dft", "energy_above_hull_meV_per_atom": 0, "magnetic_order": "antiferromagnetic"}, "notes_on_the_results": {"notes": ["Electrons: 9.17 mₑ along b, 26.9 along a and 76 along c, with a harmonic mean of 18.8. Their density-of-states mass, with all bands and valleys, is 17.6 mₑ. At the edge's own wavevector, the next band of its spin lies 0.02 eV higher. Among the states within 0.1 eV of the edge, that vertical distance falls to zero.", "The gap of these bands, 0.97 eV, is well under HSE06's, 2.60, but HSE06 can overstate the gaps of such compounds, so either may be the nearer.", "The magnetic cell is twice as large as the crystal's primitive cell. That folds the bands, so the next band can be the same one, brought from another wavevector.", "The remaining notes are on the crystal's structure and ground state.", "The crystal's relaxation began in space group P-3m1 with 15 atoms in the primitive cell, and didn't keep that symmetry.", "In our tests on oxides of tetravalent or pentavalent Cr, so narrow a gap in r²SCAN with a U was typically a quarter of HSE06's. So it may be several times too narrow, though the only one that we could set against measurement was too wide."], "on_the_method": {"known_error": "We have no test on magnets or on bands as narrow as its electrons' and holes', whose masses depend strongly on the functional and the U, and whose real carriers often hop as small polarons."}}, "run_times": {"this_property": ["r²SCAN+U single point with band energies, 6 runs (30 atoms, 144 k-points, spin-polarised): from 2.6 min (bands at 2 k-points) to 9.3 min (bands at 320 k-points) on 16 vCPUs (AMD EPYC), summing to 37 min.", "BoltzTraP2, band interpolation and Boltzmann transport (30 atoms, 12 bands, 391 irreducible k-points): 10 s on 4 vCPUs (Intel Xeon).", "Together these used 10 vCPU-hours."]}}